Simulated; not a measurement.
{"formula": "CuAlO2", "space_group": "P6_3/mmc", "property": "core-level binding energy in X-ray photoemission", "of": {"line": "Cu 2p3/2"}, "method": {"name": "HSE06 without the valence electrons' spin–orbit coupling, with a core electron taken out of one atom in a supercell of 72 atoms, and the valence electrons relaxed (ΔSCF)", "program": "dft", "known_error": "In our tests without moments, this calculation in HSE06 put 15 measured lines of elements past Ti too low by 0.4 to 2.8 eV, so only differences between one element's crystals should be set against measurements."}, "notes": ["The hole leaves the supercell charged. The DFT code adds 0.40 eV for its periodic images, with the electrons' permittivity of 4.2 to 5.8 that it gives in r²SCAN.", "Counted from the valence band's top, an energy tells as much of that top as of the atom's charge, and a spectrum that is counted from the Fermi level would lie higher.", "The energies are the calculation's own, with no measured line to set their scale. In the supercell, the DFT code's search for a lower state of the electrons was off. Satellites, vibrations and surfaces are left out.", "The remaining notes are on the crystal's structure and ground state.", "r²SCAN puts Cu's and Ag's filled d levels too high, so such a compound's gap is typically 0.8 to 1.5 eV too narrow, and can close."], "values": {"binding_energy_from_the_valence_band_top_eV": 929.63, "counted_from": "the valence band's top"}, "structure": {"cell": {"a": 2.845, "c": 11.295}, "sites": [["Cu", "2c", "1/3", "2/3", 0.25], ["Al", "2a", 0, 0, 0], ["O", "4f", "1/3", "2/3", 0.0853]], "relaxed_in": "r²SCAN", "starting_structure": "a measured one from the Crystallography Open Database"}, "ground_state": {"method": "r²SCAN", "program": "dft", "energy_above_hull_meV_per_atom": 0, "magnetic_order": "none"}, "notes_on_the_results": {"notes": ["The same calculation in plain r²SCAN gives 935.61 eV. Part of that difference is the core's own, and alike in all of the element's crystals."]}, "run_times": {"this_property": ["HSE06 single point (8 atoms, 72 k-points): 8 s on 16 vCPUs (AMD EPYC).", "r²SCAN DFPT permittivity and Born charges with their ground state (8 atoms, 300 k-points, 400-point k-mesh for the field's response in a reduced basis): 81 s on 4 vCPUs (Intel Xeon).", "pydefect, image-charge correction: 2 s on 4 vCPUs (AMD EPYC).", "HSE06 ΔSCF core-level binding energy from a ground state and a spin-polarised core-hole run (72 atoms, 2×2×2 k-mesh): 14 min on 16 vCPUs (Intel Xeon).", "r²SCAN single point (8 atoms, 72 k-points): 3 s on 4 vCPUs (Intel Xeon).", "r²SCAN ΔSCF core-level binding energy from a ground state and a spin-polarised core-hole run (72 atoms, 2×2×2 k-mesh): 40 s on 16 vCPUs (Intel Xeon).", "Together these used 4.2 vCPU-hours."]}}